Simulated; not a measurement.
{"series": "XPS lines: 2 F at the O vacancy of amorphous In₂O₃ in a stack of amorphous HfO₂ on amorphous In₂O₃, by its depth at interface 1, amorphous In₂O₃ under amorphous HfO₂", "what_changes": "its depth, and with it the local bonds and strain, which differ from site to site. The atom with the hole differs too, as each member says", "about": "These values are gathered from the members' own records, and the series may have further members that aren't given here. A pair of members is compared in the methods that have both. The methods disagree on it if two put it in opposite orders, each by more than any stated margin, and it's otherwise too close to tell if one is within that margin. Signs are counted likewise. A percentage is null where the mean size is within the margin. Agreement between methods doesn't show that they're right.", "quantities": [{"quantity": "the added atom's F 1s binding energy from the valence edge of amorphous In₂O₃, in eV, with the defect in charge 0", "methods_and_checks": ["XPS binding energies by ΔSCF in VASP 6.6.1, with plane waves to 420 eV and PAW potentials, in the screened hybrid HSE06, the meta-GGA r²SCAN and the GGA PBEsol, each self-consistent. A binding energy is the total energy with one core electron taken from one atom, less the ground state's, with the atoms held. The valence electrons relax about the hole. The hole is spherical and has no spin, and the other core electrons are frozen, so there are no multiplets, spin–orbit splittings, satellites or widths. The structures were relaxed beforehand in our DFT code's HSE06. The runs have the one k-point (¼, ¼, ¼). The electron leaves the cell, and the hole's periodic images are removed by this study's own solution of Komsa and Pasquarello's model, with the layers' calculated optical permittivities. That leaves a lone hole at its nearest interface, with the thick layer on each side going on for ever, and with any layer of under 8.5 Å between them as it is. No layer has free carriers. The defect has the lowest form that a search found near its site, from starts that were built by rule or proposed by learned potentials. It's named as it was built, and its bonds show what it became. Only a few of the added and near atoms have a hole. Most near ones were picked for a bond to an added atom or for the largest change of their potential in our DFT code, so they aren't typical. Each charge has the spin that a search for lower electronic states found in our DFT code, and keeps it with the hole. Of the charges that stayed at the defect, those given are up to three that HSE06 has lowest as the Fermi level crosses the upper half of the gap of amorphous In₂O₃, with the one at its top, and the neutral one of a bare O vacancy. None under −4 was tried, and those over +4 only for some impurities and added protons. The defect's own images are removed by that model too, with static permittivities, and its cell is lined up with the clean stack at the far atoms. Each binding energy is calculated as a difference from the same line in a gas, and put on an absolute scale by the measured F 1s at 694.23 eV in HF (as given in Huang, J. Chem. Theory Comput., 20, 7990, 2024). A shift uses no measured value. The valence edge of amorphous In₂O₃ is its bulk's, at the layer's middle in the clean stack, in each functional's own bands, and a crystal's includes spin–orbit coupling. Its distance from this cell's last filled level is our DFT code's, with r²SCAN's for PBEsol. A measurement from the Fermi level is higher by that level's height over the edge. Against measurements, this study's HSE06 values (r²SCAN's at metals) were off on average by 0.32 eV (28.4%) in 55 shifts of atoms at interfaces or defects (with the right sign in 50 of the 51 of 0.3 eV or more), 0.33 eV (12.1%) in 16 shifts between layers (with the right sign in 16 of the 16 of 0.3 eV or more) and 0.42 eV (42% of a typical shift of 1 eV) in 38 lines counted from another element's or from a metal's Fermi level. Our marks are 25% with nine right signs in ten for each of the first two groups, and 0.5 eV for the third. By those, the first misses. Without GeO₂'s values, whose miss led us to change Ge's PAW file, the first group was 0.29 eV (26.6%) off, and the first misses. 49 more measured values have no calculated one. A measured peak's assignment to a bonding is itself often inferred, and some were measured on another shell, as Ga's and Ge's 3d. As a test of the frozen core, HSE06's shifts between gas molecules were set against all-electron ΔSCF in PySCF: F 1s was, on average over 9 shifts, 0.05 eV (3%) off, mostly too large. Each value is one atom's, in one small model, and atoms of one bonding differ by a few tenths of an eV in a glass. The core is frozen but for the hole."], "members": [{"member": "a vacancy of O, with 2 F (built at O237), 0.8 Å into the amorphous In₂O₃ from interface 1: F251, added, with bonds to two In and one Hf", "HSE06": 682.12, "r²SCAN": 682.93, "PBEsol": 683.07}, {"member": "a vacancy of O, with 2 F (built at O237), 0.8 Å into the amorphous In₂O₃ from interface 1: F252, added, with bonds to two In", "HSE06": 681.9, "r²SCAN": 682.7, "PBEsol": 682.83}, {"member": "a vacancy of O, with 2 F (built at O86), 5.5 Å into the amorphous In₂O₃ from interface 1: F251, added, with bonds to two In", "note": "With the defect in charge 0, 5 bonds beyond the defect's own atoms have formed or broken, so the changes include a rearrangement of the stack."}, {"member": "a vacancy of O, with 2 F (built at O86), 5.5 Å into the amorphous In₂O₃ from interface 1: F252, added, with bonds to three In", "note": "With the defect in charge 0, 5 bonds beyond the defect's own atoms have formed or broken, so the changes include a rearrangement of the stack."}]}, {"quantity": "the change that the defect makes in an atom's O 1s binding energy, in eV, with the defect in charge 0", "methods_and_checks": ["XPS binding energies by ΔSCF in VASP 6.6.1, with plane waves to 420 eV and PAW potentials, in the screened hybrid HSE06, the meta-GGA r²SCAN and the GGA PBEsol, each self-consistent. A binding energy is the total energy with one core electron taken from one atom, less the ground state's, with the atoms held. The valence electrons relax about the hole. The hole is spherical and has no spin, and the other core electrons are frozen, so there are no multiplets, spin–orbit splittings, satellites or widths. The structures were relaxed beforehand in our DFT code's HSE06. The runs have the one k-point (¼, ¼, ¼). The electron leaves the cell, and the hole's periodic images are removed by this study's own solution of Komsa and Pasquarello's model, with the layers' calculated optical permittivities. That leaves a lone hole at its nearest interface, with the thick layer on each side going on for ever, and with any layer of under 8.5 Å between them as it is. No layer has free carriers. The defect has the lowest form that a search found near its site, from starts that were built by rule or proposed by learned potentials. It's named as it was built, and its bonds show what it became. Only a few of the added and near atoms have a hole. Most near ones were picked for a bond to an added atom or for the largest change of their potential in our DFT code, so they aren't typical. Each charge has the spin that a search for lower electronic states found in our DFT code, and keeps it with the hole. Of the charges that stayed at the defect, those given are up to three that HSE06 has lowest as the Fermi level crosses the upper half of the gap of amorphous In₂O₃, with the one at its top, and the neutral one of a bare O vacancy. None under −4 was tried, and those over +4 only for some impurities and added protons. The defect's own images are removed by that model too, with static permittivities, and its cell is lined up with the clean stack at the far atoms. Each binding energy is calculated as a difference from the same line in a gas, and put on an absolute scale by the measured O 1s at 539.9 eV in H₂O (as given in Huang, J. Chem. Theory Comput., 20, 7990, 2024). A shift uses no measured value. The valence edge of amorphous In₂O₃ is its bulk's, at the layer's middle in the clean stack, in each functional's own bands, and a crystal's includes spin–orbit coupling. Its distance from this cell's last filled level is our DFT code's, with r²SCAN's for PBEsol. A measurement from the Fermi level is higher by that level's height over the edge. Against measurements, this study's HSE06 values (r²SCAN's at metals) were off on average by 0.32 eV (28.4%) in 55 shifts of atoms at interfaces or defects (with the right sign in 50 of the 51 of 0.3 eV or more), 0.33 eV (12.1%) in 16 shifts between layers (with the right sign in 16 of the 16 of 0.3 eV or more) and 0.42 eV (42% of a typical shift of 1 eV) in 38 lines counted from another element's or from a metal's Fermi level. Our marks are 25% with nine right signs in ten for each of the first two groups, and 0.5 eV for the third. By those, the first misses. Without GeO₂'s values, whose miss led us to change Ge's PAW file, the first group was 0.29 eV (26.6%) off, and the first misses. 49 more measured values have no calculated one. A measured peak's assignment to a bonding is itself often inferred, and some were measured on another shell, as Ga's and Ge's 3d. Of the shifts in the first two groups, O's 12 were 0.50 eV (32.1%) off. As a test of the frozen core, HSE06's shifts between gas molecules were set against all-electron ΔSCF in PySCF: O 1s was, on average over 15 shifts, 0.02 eV (1%) off. Each value is one atom's, in one small model, and atoms of one bonding differ by a few tenths of an eV in a glass. The core is frozen but for the hole."], "members": [{"member": "a vacancy of O, with 2 F (built at O237), 0.8 Å into the amorphous In₂O₃ from interface 1: O90, 4.0 Å from the defect's centre, with bonds to two In and one Hf", "HSE06": -0.49, "r²SCAN": -0.47, "PBEsol": -0.44}, {"member": "a vacancy of O, with 2 F (built at O86), 5.5 Å into the amorphous In₂O₃ from interface 1: O70, 2.8 Å from the defect's centre, with bonds to four In", "note": "With the defect in charge 0, 5 bonds beyond the defect's own atoms have formed or broken, so the changes include a rearrangement of the stack."}]}]}